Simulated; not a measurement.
{"step": "PhEt* → cyclo[C(CHCH3)CHCHCHCHCH]* + H*", "abbreviations": {"PhEt": "ethylbenzene, C8H10"}, "face": "Mo(111)", "about": "Part of a network of reactions for the thermal atomic layer deposition of Mo on itself. The slab was cut from the crystal at rev-vdW-DF2's lattice (a = 3.149 Å), and is 9.7 Å thick, with its lowest 50% of atoms held. In rev-vdW-DF2 its surface energy is 8% above that of the lowest face that was tried, (110). In rev-vdW-DF2's tests of this slab with Cl, CO and an adatom, a finer k-mesh than the energies' moved an energy of adsorption by up to 0.03 eV (1.5%), a wider cell (where the site was the same) by 0.010 eV (0.6%), and more held layers by 0.06 eV (3.7%), where the percentages are of those energies' mean size.", "method": "Plane-wave PAW DFT in our DFT code. rev-vdW-DF2 made the structures and vibrations, from starts that learned potentials proposed, and r²SCAN+rVV10, optB88-vdW and RPBE are single points on those structures. optB88-vdW is close kin to rev-vdW-DF2, so their agreement shows little, and RPBE has no dispersion, so it binds large fragments too weakly. A star marks what is adsorbed. Each fragment is alone in its cell on a clean face, where a film that grows is crowded and rough. Energies are electronic, with no zero-point energy unless they say so. The slab is Mo84, with its lowest 42 atoms held, in a cell of 1.20 nm² by 27.5 Å, with a dipole correction. Its k-mesh is 2×2 shifted for structures and 3×3 shifted for energies, which are extrapolated from a Gaussian smearing of 0.2 eV. Each energy had a search for lower electronic states. rev-vdW-DF2's also tested for a magnet, and the other methods have spin only where it found one. Wavenumbers are with the slab held still, so by the reduced mass the stretch of a bond to one of its atoms is too low, by up to about half where that atom is much the lighter. Reactants and products are each at their lowest found, and apart, from runs that aren't among those timed here. Free molecules and solids were relaxed in rev-vdW-DF2 too, in cells and meshes of their own, and each method has one cutoff for them and the slab. Atoms count as bonded within 1.22 times the sum of their covalent radii plus 0.1 Å, and hollows of different stacking aren't told apart.", "search": "The learned potential PET-MAD began 18 scans and 40 guesses with the bonds half made, and refined the lowest, which it also tried at 24 other places. Another learned potential climbed from 32 copies of the lowest tops. DFT tried 4 of the lowest paths, and a lower one may exist. Moves between sites and conformers are taken to be faster than the step. One calculator jumped between all these structures, which is the likely cause of any warning on its trajectory's energy.", "known_errors": ["Against 15 barriers of small molecules on Ru, Rh, Ir and NiAl, derived from measurements (three are those of functionals that match molecular beams, one of them RPBE), the mean absolute error was 0.41 eV (46% of the mean size) in rev-vdW-DF2, 0.50 (55%) in r²SCAN+rVV10, 0.35 (39%) in optB88-vdW and 0.16 (18%) in RPBE. On average rev-vdW-DF2 put the 7 from the gas 0.56 eV (77%) too low, the 5 splittings on the surface 0.29 eV (31%) too low and the 3 recombinations 0.28 eV (22%) too high. In rev-vdW-DF2, 29 differences between them of over 0.2 eV (0.87 on average) were 58% off, and 86% had the right sign. So rev-vdW-DF2 missed our pass mark (0.2 eV and 25%, with differences under 50% off and 85% right in sign). RPBE met it. Trends between faces are barely tested. No measured case had a halogen, a precursor or a large ligand, or was on Mo or a silicide.", "A random 162 steps were searched again on PET-MAD alone, about three times as hard and from another seed. In rev-vdW-DF2 its top was over 0.1 eV lower (about 14% of a typical barrier) in 24, and that much higher in 11. Only 10 of the lower ones were converged saddles that lead to the products, and those were at most 0.5 eV lower.", "As a test of the program alone, VASP made r²SCAN+rVV10 single points on the same structures for 1099 steps of smaller fragments without spin. Its barriers differed from our DFT code's by a mean 0.004 eV (0.6% of their mean size), and by at most 0.03."], "outcome": "The top is a saddle that was converged on DFT's forces, with a negative curvature along its mode. DFT relaxations from its two sides gave the structures before and after it. Those could stop at 0.05 eV/Å, so either may be a shelf and no true minimum.", "top_above_the_reactants_eV": {"rev-vdW-DF2": 0.26, "r²SCAN+rVV10": 0.27, "optB88-vdW": 0.3, "RPBE": 0.33, "range": "0.07 eV, 24% of their mean size (0.04 eV without RPBE)"}, "top_above_the_free_molecule_eV": {"rev-vdW-DF2": -1.78, "r²SCAN+rVV10": -2.14, "optB88-vdW": -1.58, "RPBE": 0.25, "range": "2.39 eV, 166% of their mean size (0.56 eV without RPBE)", "signs": "differ, but only by RPBE's"}, "reaction_energy_eV": {"rev-vdW-DF2": -0.53, "r²SCAN+rVV10": -0.59, "optB88-vdW": -0.57, "RPBE": -0.5, "range": "0.09 eV, 16% of their mean size (0.06 eV without RPBE)", "signs": "agree"}, "rates": {"about": "By transition-state theory, at kT/h over the highest in free energy of the top and the two sides, with no tunnelling, diffusion or count of equivalent paths. Where two fragments meet, a constant is per site, and is to be multiplied by both coverages. The adsorbate's atoms vibrate harmonically on a rigid slab, with imaginary modes and those under 50 cm⁻¹ raised to that, which understates the entropy of what is loosely bound.", "°C": [200, 300, 400], "forward": {"rev-vdW-DF2_zero_point_change_to_the_top_eV": -0.13, "rev-vdW-DF2_prefactor_over_the_top_at_300_°C_per_s": "5.5e+12", "log10_rate_constant_per_s": {"rev-vdW-DF2": [11.3, 11.6, 11.8], "r²SCAN+rVV10": [11.2, 11.5, 11.8], "optB88-vdW": [10.9, 11.3, 11.5], "RPBE": [10.6, 11.0, 11.3], "range": [0.7, 0.6, 0.5], "range_without_RPBE": [0.4, 0.3, 0.3]}}, "backward": {"rev-vdW-DF2_zero_point_change_to_the_top_eV": -0.1, "rev-vdW-DF2_prefactor_over_the_top_at_300_°C_per_s": "9.6e+12", "log10_rate_constant_per_s": {"rev-vdW-DF2": [5.6, 7.0, 8.0], "r²SCAN+rVV10": [4.9, 6.4, 7.4], "optB88-vdW": [4.7, 6.2, 7.3], "RPBE": [5.1, 6.6, 7.6], "range": [0.9, 0.8, 0.7], "range_without_RPBE": [0.9, 0.8, 0.7]}}, "from_the_gas": {"about": "Of an ideal gas that is trapped at every collision, and then either leaves or takes this step, on 15 sites a nm².", "collisions_per_site_and_s_at_10_Pa": [7800.0, 7100.0, 6600.0], "log10_chance_per_collision": {"rev-vdW-DF2": [0.0, 0.0, 0.0], "r²SCAN+rVV10": [0.0, 0.0, 0.0], "optB88-vdW": [0.0, 0.0, 0.0], "RPBE": [-6.3, -6.1, -6.0], "range": [6.3, 6.1, 6.0], "range_without_RPBE": [0.0, 0.0, 0.0]}}}, "in_rev-vdW-DF2": {"apart": {"PhEt*": "C to 1 Mo (×7); H to 1 Mo", "cyclo[C(CHCH3)CHCHCHCHCH]*": "C to 2 Mo; H to 1 Mo; C to 1 Mo (×6)", "H*": "H to 2 Mo"}, "along_the_path": {"before": {"eV_against_the_top_on_the_structures_mesh": -0.26, "parting_C5–H7_Å": 1.16, "bonded": "C to 1 Mo (×7); H to 1 Mo"}, "top": {"eV_against_the_top_on_the_structures_mesh": 0.0, "parting_C5–H7_Å": 1.56, "bonded": "C to 1 Mo (×7); H to 1 Mo"}, "after": {"eV_against_the_top_on_the_structures_mesh": -0.63, "parting_C5–H7_Å": 2.59, "bonded": "C to 1 Mo (×7); H to 3 Mo"}}, "at_the_top": {"bonds_to_the_slab_Å": {"C5–Mo(s)": [2.36], "H7–Mo(s)": [1.82], "C8–Mo(s)": [2.27], "C9–Mo(s)": [2.4], "C11–Mo(s)": [2.3], "C13–Mo(s)": [2.36], "C15–Mo(s)": [2.28], "C17–Mo(s)": [2.37]}, "own_bonds_Å": {"C1–C5": 1.51, "C5–C8": 1.47, "C8–C9": 1.47, "C9–C11": 1.46, "C11–C13": 1.46, "C13–C15": 1.45, "C8–C17": 1.45, "C15–C17": 1.46}, "bader_charge_e": -1.3, "bader_charges_e": {"C1": 0.03, "C5": -0.11, "C8": -0.12, "C9": -0.22, "C11": -0.21, "C13": -0.21, "C15": -0.22, "C17": -0.21}, "work_function_eV": {"clean": 4.27, "with_it": 3.62}, "d_band_centre_of_the_bonded_atoms_when_clean_eV": -0.09, "largest_move_of_a_slab_atom_Å": 0.15, "wavenumbers_cm-1": "969i 86 120 133 191 211 222 246 253 283 307 405 414 466 503 538 550 619 635 650 692 742 757 795 866 936 938 957 1001 1054 1073 1099 1126 1169 1242 1295 1306 1321 1338 1344 1364 1387 1408 1417 1632 2782 2953 2971 2975 2978 3004 3005 3009 3015", "structure_Å": "C1 0.00 0.00 2.67; H2 1.09 0.11 2.64; H3 -0.35 0.23 3.69; H4 -0.44 0.78 2.01; C5 -0.45 -1.37 2.24; H6 -0.03 -2.17 2.87; H7 0.59 -1.61 1.11; C8 -1.87 -1.60 1.94; C9 -2.88 -0.54 1.82; H10 -2.65 0.38 2.37; C11 -4.29 -0.92 1.81; H12 -4.97 -0.26 2.37; C13 -4.68 -2.33 1.81; H14 -5.61 -2.56 2.33; C15 -3.66 -3.37 1.81; H16 -3.91 -4.29 2.37; C17 -2.25 -2.99 1.82; H18 -1.58 -3.71 2.30; Mo(s) -0.74 -2.35 0.11; Mo(s) -4.09 0.53 0.04; Mo(s) -5.00 -3.84 0.03"}}, "notes": ["No barrier was sought between the gas and its adsorbed state."], "run_times": ["a search for a fragment's poses with the learned potential PET-MAD (102 atoms): 737 s on 16 vCPUs (AMD EPYC).", "a search for a step's saddles with the learned potential PET-MAD (102 atoms): 1,721 s on 16 vCPUs (Intel Xeon).", "rev-vdW-DF2 search for a saddle and its ends in our DFT code, with the learned potential PET-MAD choosing the steps, 2 runs (102 atoms): 2,061 to 4,012 s each on 16 vCPUs (Intel Xeon).", "rev-vdW-DF2 relaxation of a slab in our DFT code (84 atoms): 71 s on 16 vCPUs (Intel Xeon).", "rev-vdW-DF2 single point on a slab in our DFT code, with a search for lower electronic states, 3 runs (84 to 102 atoms): 73 to 595 s each on 16 vCPUs (AMD EPYC, Intel Xeon).", "r²SCAN+rVV10 single point on a slab in our DFT code, with a search for lower electronic states, 2 runs (84 to 102 atoms): 220 to 362 s each on 16 vCPUs (AMD EPYC, Intel Xeon).", "optB88-vdW single point on a slab in our DFT code, with a search for lower electronic states, 2 runs (84 to 102 atoms): 70 to 160 s each on 16 vCPUs (AMD EPYC, Intel Xeon).", "RPBE single point on a slab in our DFT code, with a search for lower electronic states, 2 runs (84 to 102 atoms): 80 to 116 s each on 16 vCPUs (AMD EPYC).", "searches for saddles and their ends with a learned potential, and not DFT (102 atoms): 23 s on one shared H100.", "rev-vdW-DF2 force constants of an adsorbate by finite differences in our DFT code, 3 runs (102 atoms): 820 to 2,232 s each on 16 vCPUs (AMD EPYC, Intel Xeon)."]}